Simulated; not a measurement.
{"fragment": "MoF3", "formula": "MoF3", "face": "β-Mo₂N(001)", "about": "Part of a network of reactions for the thermal atomic layer deposition of Mo2N on itself. The slab was cut from the crystal at rev-vdW-DF2's lattice (a = 4.244, c = 7.987 Å), and is 10.3 Å thick, with its lowest 67% of atoms held and Mo and N outermost. In rev-vdW-DF2 it had the lowest surface energy of 12 endings with the film's own formula, of 8 low-index faces that aren't polar, each in its smallest cell. In rev-vdW-DF2's tests of this slab with Cl, CO and an adatom, a finer k-mesh than the energies' moved an energy of adsorption by up to 0.03 eV (1.3%), a wider cell (where the site was the same) by 0.01 eV (0.4%), and more held layers by 0.01 eV (0.6%), where the percentages are of those energies' mean size. In rev-vdW-DF2 3.5% of the bulk crystal's phonon modes are imaginary, down to 125i cm⁻¹, so it may distort, though this slab didn't. By that functional's static energies this ending would take up more N wherever the film is stable, so a lone fragment here binds to a face that would probably be partly covered. Vibrations are taken on a rigid slab, so by the reduced mass the stretch of a bond to one of its N, other than H's, can be a quarter or more too low. The film is taken to be this form of the crystal, though it may grow in another, or be amorphous.", "method": "Plane-wave PAW DFT. rev-vdW-DF2 made the structures and vibrations, from starts that learned potentials proposed, and r²SCAN+rVV10, optB88-vdW and RPBE are single points on those structures. optB88-vdW is close kin to rev-vdW-DF2, so their agreement shows little, and RPBE has no dispersion, so it binds large fragments too weakly. A star marks what is adsorbed. Each fragment is alone in its cell on a clean face, where a film that grows is crowded and rough. Energies are electronic, with no zero-point energy unless they say so. The slab is Mo72N36, with its lowest 72 atoms held, in a cell of 1.08 nm² by 27.5 Å, with a dipole correction. Its k-mesh is 2×2 shifted for structures and 3×3 shifted for energies, which are extrapolated from a Gaussian smearing of 0.2 eV. Each energy had a search for lower electronic states. rev-vdW-DF2's also tested for a magnet, and the other methods have spin only where it found one. Free molecules and solids were relaxed in rev-vdW-DF2 too, in cells and meshes of their own, and each method has one cutoff for them and the slab. Atoms count as bonded within 1.22 times the sum of their covalent radii plus 0.1 Å, and hollows of different stacking aren't told apart. Wavenumbers are with the slab held still, so by the reduced mass the stretch of a bond to one of its atoms is too low, by up to about half where that atom is much the lighter.", "search": "The learned potential PET-MAD relaxed 112 starts, which were made by docking it at random sites. It then tried 64 changes to the lowest. Another learned potential relaxed 144 more starts. DFT relaxed 5 of the proposed structures.", "known_errors": ["Against 9 binding energies of H, O and small molecules on Ru, Rh and Ir, derived from measurements, the mean absolute error was 0.33 eV (29% of the mean size) in rev-vdW-DF2, 0.49 (43%) in r²SCAN+rVV10, 0.33 (29%) in optB88-vdW and 0.29 (25%) in RPBE. In rev-vdW-DF2, all of them were too strong. RPBE's error is mostly that of NH₃ and two alkanes, which it binds too weakly or not at all. In rev-vdW-DF2, 7 differences between them of over 0.2 eV (0.61 on average) were 25% off, and 100% had the right sign. So rev-vdW-DF2 missed our pass mark (0.2 eV and 25%, with differences under 50% off and 85% right in sign). Trends between faces are barely tested. No measured case had a halogen, a precursor or a large ligand, or was on Mo or a compound.", "In all 26 whole reactions that were checked against tabulated enthalpies (of metal halides, carbonyls and RuO₄), all four methods put the way from the gaseous precursor to the film too far uphill, by a mean 1.6 to 1.9 eV a molecule (47% to 57% of the mean size). Their spread doesn't show this error, and how it's shared among the steps is unknown.", "A random 75 early fragments were searched again, about three times as hard and from another seed. In rev-vdW-DF2 that found a state over 0.1 eV lower (3% of a mean formation energy) in 6 of them, by at most 0.8 eV. The larger ones among them had had about 50 to 65 starts on PET-MAD, where later ones have 112."], "first_starts_that_became_something_else_on_PET-MAD": {"MoF2* + F*": 15}, "adsorption_energy_eV": {"reaction": "MoF3(g) → MoF3*", "unpaired_electrons_in_the_gas": 3, "rev-vdW-DF2": -4.79, "r²SCAN+rVV10": -4.9, "optB88-vdW": -4.73, "RPBE": -3.32, "range": "1.58 eV, 36% of their mean size (0.17 eV without RPBE)", "signs": "agree"}, "formation_energy_eV": {"reaction": "Mo(solid) + 3 HF(g) → MoF3* + 1.5 H2(g)", "rev-vdW-DF2": -3.28, "r²SCAN+rVV10": -3.77, "optB88-vdW": -3.56, "RPBE": -2.37, "range": "1.40 eV, 43% of their mean size (0.49 eV without RPBE)", "signs": "agree"}, "desorption": {"about": "Whole, by detailed balance with an ideal gas, assuming that every collision sticks with no barrier, on 15 sites a nm². It may react sooner. The adsorbate's atoms vibrate harmonically on a rigid slab, with imaginary modes and those under 50 cm⁻¹ raised to that, which understates the entropy of what is loosely bound.", "°C": [200, 300, 400], "rev-vdW-DF2_zero_point_change_on_adsorbing_eV": 0.06, "free_energy_of_adsorption_at_10_Pa_eV": {"rev-vdW-DF2": [-3.31, -3.01, -2.72], "r²SCAN+rVV10": [-3.42, -3.13, -2.84], "optB88-vdW": [-3.25, -2.95, -2.66], "RPBE": [-1.84, -1.54, -1.25]}, "log10_rate_constant_per_s": {"rev-vdW-DF2": [-31.4, -22.7, -16.6], "r²SCAN+rVV10": [-32.7, -23.7, -17.5], "optB88-vdW": [-30.8, -22.2, -16.2], "RPBE": [-15.8, -9.8, -5.6], "range": [16.9, 13.9, 11.9], "range_without_RPBE": [1.9, 1.5, 1.3]}}, "in_rev-vdW-DF2": {"bonded": "Mo to 4 Mo; F to 1 Mo (×2)", "bonds_to_the_slab_Å": {"Mo1–Mo(s)": [2.62, 2.63, 2.81, 2.81], "F2–Mo(s)": [2.08], "F4–Mo(s)": [2.08]}, "own_bonds_Å": {"Mo1–F2": 2.02, "Mo1–F3": 1.9, "Mo1–F4": 2.02}, "bader_charge_e": -0.77, "bader_charges_e": {"Mo1": 1.16, "F2": -0.66, "F3": -0.62, "F4": -0.66}, "work_function_eV": {"clean": 4.15, "with_it": 5.12}, "d_band_centre_of_the_bonded_atoms_when_clean_eV": -0.3, "largest_move_of_a_slab_atom_Å": 0.14, "wavenumbers_cm-1": "53 111 158 173 189 196 234 372 379 460 491 610", "poses_and_their_eV_above_it_on_the_structures_mesh": [["Mo to 4 Mo; F to 1 Mo (×2)", 0.0], ["Mo to 4 Mo; F to 1 Mo (×2)", 0.07], ["Mo to 4 Mo; F to 1 Mo (×3)", 0.18], ["Mo to 3 Mo and 1 N; F to 1 Mo (×2)", 0.47]], "structure_Å": "Mo1 0.00 0.00 1.50; F2 1.42 1.41 1.74; F3 0.00 -0.01 3.40; F4 -1.42 -1.41 1.74; Mo(s) -1.51 -1.50 -0.34; Mo(s) 1.51 1.50 -0.34; Mo(s) -1.41 1.43 -0.19; Mo(s) 1.41 -1.42 -0.19"}, "run_times": ["a search for a fragment's poses with the learned potential PET-MAD (112 atoms): 985 s on 16 vCPUs (Intel Xeon).", "relaxations with a learned potential, and not DFT (112 atoms): 30 s on one shared H100.", "rev-vdW-DF2 relaxation of a slab, 6 runs (108 to 112 atoms): 56 to 1,071 s each on 16 vCPUs (AMD EPYC, Intel Xeon).", "rev-vdW-DF2 single point on a slab, with a search for lower electronic states, 3 runs (108 to 112 atoms): 31 to 1,487 s each on 16 vCPUs (AMD EPYC, Intel Xeon).", "r²SCAN+rVV10 single point on a slab, with a search for lower electronic states, 2 runs (108 to 112 atoms): 202 to 227 s each on 16 vCPUs (AMD EPYC).", "optB88-vdW single point on a slab, with a search for lower electronic states, 2 runs (108 to 112 atoms): 95 to 144 s each on 16 vCPUs (Intel Xeon).", "RPBE single point on a slab, with a search for lower electronic states, 2 runs (108 to 112 atoms): 67 to 122 s each on 16 vCPUs (AMD EPYC, Intel Xeon).", "rev-vdW-DF2 force constants of an adsorbate by finite differences in the DFT code (112 atoms): 867 s on 16 vCPUs (Intel Xeon)."]}